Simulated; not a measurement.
{"pair": "B–Lu", "atomic_numbers": [5, 71], "series": ["Short-range repulsion between B and another atom", "Short-range repulsion between Lu and another atom"], "about": "The energy of two neutral atoms as they're pushed together, over that of the separate atoms in the same method. It sets how an ion scatters and slows in plasma etching, sputtering and implantation. Each value is that of the lowest electronic state found with the nuclei at rest. A real collision can be too fast to stay in that state, and can eject electrons, and in a solid the neighbours change the last few eV.", "method": "All-electron calculations in PySCF, spin-unrestricted, with scalar relativity (spin-free X2C), Gaussian nuclei, density fitting and no spin–orbit coupling. The basis is Dyall's uncontracted all-electron triple-zeta one, to which we added even-tempered diffuse functions, and d and f functions in its gaps. It has no counterpoise correction. Of the functionals, r²SCAN is the main one, and only ωB97M-V has a term for dispersion.", "search": "At each distance r²SCAN searched the spins and the numbers of filled σ, π, δ and φ orbitals, in the like double-zeta basis, with real orbitals and the symmetry C2v. It moved one electron at a time, tried the neighbouring distances' configurations and orbitals, and tried opposite spins on the two atoms. The other methods ranked up to twelve of its configurations within 2 eV of its lowest, in that basis. Its own lowest few and each of theirs were then run in the triple-zeta basis, where each method gives its lowest. They all start from r²SCAN's orbitals, so they can miss a state that it puts higher or lacks, as where Hartree–Fock would part the two spins further, or slide into another of the same symmetry. No solution's stability was tested, so one may be a saddle point, and too high. For each free atom, up to eight within 2 eV were run in every method. A d-block atom was also run from every high-spin filling of its s and d orbitals, and of their hybrids. Under about 100 eV, Hartree–Fock then made a like search of its own for the pair, and gives the lower of its two results. MP2 and CCSD(T) weren't run on that search's states.", "correlated_methods": "CCSD(T) is unrestricted MP2 in the triple-zeta basis, plus the difference between CCSD(T) and MP2 in the double-zeta one, without its highest empty orbitals. For the pair it's the lowest over the configurations that are lowest in r²SCAN, ωB97M-V or MP2. A run with an amplitude over 0.6 has broken down, and isn't counted, for the pair or for an atom. CCSD(T) also needs the same Hartree–Fock determinant in both bases. So under 100 eV it isn't given where a jump in the difference between their MP2 correlation energies suggests otherwise, as at about 0.2% of points. MP2 and CCSD(T) correlate the outer 28 of the 76 electrons, and are given only at distances where a gap still lies between those and the rest. In MP2 tests of four heavy pairs that freeze shallow shells, that raised the repulsion by up to 4% at 20 to 110 eV, and by up to 16% at a few eV.", "formulas": "ZBL, Kr–C and Molière aren't calculations of this pair. They're the general screened Coulomb formulas that simulators of sputtering and implantation use, with the last two on Firsov's screening length, as in SDTrimSP's manual (Mutzke et al., report IPP 2019-02).", "numerical_checks": "A sample of 89 pairs was searched again, about twice as widely. Atoms with open d shells are the hardest to search, and there is one such atom in 39 of those pairs, and two in 14. Of the sample's 1845 distances, the second search was over 0.05 eV lower at 5 (at worst by 0.08 eV, for Mg–La at 2.2 Å, or 4% of its energy of 2.11 eV), and the first at 4 (at worst by 0.12 eV, for Br–Zr at 2 Å, or 7.1% of its energy of -1.67 eV). At 24 test geometries of 12 pairs, a much finer grid, exact integrals on the same density, and dropping fewer nearly dependent functions each moved r²SCAN's repulsion by at most 0.004 eV, and at most 0.7%.", "lab_check": "This sort of pair hasn't been checked against measurements, which we have only for pairs of noble gases. Pairs of noble gases missed our check against 26 curves of 14 pairs, which were fitted to the scattering of fast beams between 1954 and 1974, and mostly come from one review (Leonas, Sov. Phys. Usp. 15, 266 (1973)). At the middles of those curves, from 0.4 to 78 eV, r²SCAN's closest approach is off by a mean 5.4% (the mark was 5%, the signed mean is +3.7% and the worst 13%), CCSD(T)'s by 5.4% and the ZBL formula's by 9.7%. In its changes between pairs, of a mean 0.61 Å, r²SCAN is off by 21% (the mark was a third), with the right sign in 219 of the 222 over 0.1 Å.", "doubts": ["Some of these results are doubtful; see the notes after them."], "free_atoms_in_r²SCAN": {"B": {"spin": 1, "highest_filled_level_eV": -4.58}, "Lu": {"spin": 1, "highest_filled_level_eV": -2.62}}, "energies_eV": [{"distance_Å": 0.15, "r²SCAN": 10521.4, "LDA": 10516.1, "PBE0": 10519.3, "ωB97M-V": 10521.4, "Hartree–Fock": 10516.4, "MP2": 10522.2, "CCSD(T)": 10520.9, "ZBL": 11468.2, "Kr–C": 10825.6, "Molière": 10404.6}, {"distance_Å": 0.2, "r²SCAN": 5797.7, "LDA": 5794.2, "PBE0": 5796.5, "ωB97M-V": 5797.8, "Hartree–Fock": 5791.8, "MP2": 5797.0, "CCSD(T)": 5795.7, "ZBL": 6543.2, "Kr–C": 6154.2, "Molière": 5985.8}, {"distance_Å": 0.25, "r²SCAN": 3507.5, "LDA": 3504.4, "PBE0": 3506.8, "ωB97M-V": 3508.2, "Hartree–Fock": 3503.0, "MP2": 3507.2, "CCSD(T)": 3506.0, "ZBL": 4057.2, "Kr–C": 3819.2, "Molière": 3801.1}, {"distance_Å": 0.3, "r²SCAN": 2278.2, "LDA": 2274.6, "PBE0": 2277.9, "ωB97M-V": 2279.3, "Hartree–Fock": 2276.1, "ZBL": 2661.1, "Kr–C": 2508.5, "Molière": 2578.2}, {"distance_Å": 0.35, "r²SCAN": 1544.2, "LDA": 1540.5, "PBE0": 1544.1, "ωB97M-V": 1545.6, "Hartree–Fock": 1544.4, "MP2": 1545.2, "CCSD(T)": 1544.9, "ZBL": 1819.6, "Kr–C": 1715.2, "Molière": 1830.5}, {"distance_Å": 0.4, "r²SCAN": 1072.6, "LDA": 1069.0, "PBE0": 1072.8, "ωB97M-V": 1073.9, "Hartree–Fock": 1074.1, "MP2": 1073.2, "CCSD(T)": 1073.5, "ZBL": 1285.4, "Kr–C": 1209.2, "Molière": 1342.5}, {"distance_Å": 0.45, "r²SCAN": 761.1, "LDA": 757.8, "PBE0": 761.5, "ωB97M-V": 762.4, "Hartree–Fock": 763.5, "MP2": 761.1, "CCSD(T)": 762.0, "ZBL": 932.1, "Kr–C": 873.6, "Molière": 1008.0}, {"distance_Å": 0.5, "r²SCAN": 552.4, "LDA": 549.4, "PBE0": 553.0, "ωB97M-V": 553.8, "Hartree–Fock": 555.5, "MP2": 552.0, "CCSD(T)": 553.4, "ZBL": 690.7, "Kr–C": 644.0, "Molière": 770.1}, {"distance_Å": 0.6, "r²SCAN": 309.3, "LDA": 306.5, "PBE0": 310.1, "ωB97M-V": 310.6, "Hartree–Fock": 313.3, "MP2": 308.9, "CCSD(T)": 310.7, "ZBL": 399.2, "Kr–C": 367.6, "Molière": 466.4}, {"distance_Å": 0.7, "r²SCAN": 181.8, "LDA": 179.2, "PBE0": 182.5, "ωB97M-V": 183.0, "Hartree–Fock": 186.2, "MP2": 181.6, "CCSD(T)": 183.4, "ZBL": 243.0, "Kr–C": 220.9, "Molière": 292.1}, {"distance_Å": 0.8, "r²SCAN": 108.1, "LDA": 105.8, "PBE0": 108.7, "ωB97M-V": 109.1, "Hartree–Fock": 112.3, "MP2": 108.0, "CCSD(T)": 109.6, "ZBL": 153.7, "Kr–C": 138.0, "Molière": 187.2}, {"distance_Å": 0.9, "r²SCAN": 64.26, "LDA": 62.2, "PBE0": 64.74, "ωB97M-V": 65.05, "Hartree–Fock": 68.11, "MP2": 64.13, "CCSD(T)": 65.63, "ZBL": 100.2, "Kr–C": 88.8, "Molière": 121.9}, {"distance_Å": 1.0, "r²SCAN": 38.33, "LDA": 36.53, "PBE0": 38.74, "ωB97M-V": 38.99, "Hartree–Fock": 41.86, "MP2": 38.21, "CCSD(T)": 39.56, "ZBL": 66.85, "Kr–C": 58.45, "Molière": 80.45}, {"distance_Å": 1.1, "r²SCAN": 23.08, "LDA": 21.52, "PBE0": 23.45, "ωB97M-V": 23.68, "Hartree–Fock": 26.39, "MP2": 23.01, "CCSD(T)": 24.21, "ZBL": 45.53, "Kr–C": 39.16, "Molière": 53.63}, {"distance_Å": 1.2, "r²SCAN": 14.07, "LDA": 12.72, "PBE0": 14.43, "ωB97M-V": 14.66, "Hartree–Fock": 17.27, "MP2": 14.05, "CCSD(T)": 15.15, "ZBL": 31.56, "Kr–C": 26.59, "Molière": 36.05}, {"distance_Å": 1.3, "r²SCAN": 8.602, "LDA": 7.462, "PBE0": 8.991, "ωB97M-V": 9.25, "Hartree–Fock": 11.79, "MP2": 8.631, "CCSD(T)": 9.658, "ZBL": 22.22, "Kr–C": 18.25, "Molière": 24.4}, {"distance_Å": 1.4, "r²SCAN": 5.15, "LDA": 4.163, "PBE0": 5.55, "ωB97M-V": 5.853, "Hartree–Fock": 8.335, "MP2": 5.193, "CCSD(T)": 6.157, "ZBL": 15.87, "Kr–C": 12.64, "Molière": 16.61}, {"distance_Å": 1.5, "r²SCAN": 2.901, "LDA": 2.012, "PBE0": 3.28, "ωB97M-V": 3.62, "Hartree–Fock": 5.743, "MP2": 2.936, "CCSD(T)": 3.82, "ZBL": 11.49, "Kr–C": 8.811, "Molière": 11.37}, {"distance_Å": 1.6, "r²SCAN": 1.436, "LDA": 0.61, "PBE0": 1.772, "ωB97M-V": 2.132, "Hartree–Fock": 3.531, "MP2": 1.464, "CCSD(T)": 2.244, "ZBL": 8.419, "Kr–C": 6.179, "Molière": 7.817}, {"distance_Å": 1.8, "r²SCAN": -0.981, "LDA": -1.583, "PBE0": -0.725, "ωB97M-V": -0.098, "Hartree–Fock": 0.494, "MP2": -0.649, "CCSD(T)": -0.163, "ZBL": 4.672, "Kr–C": 3.08, "Molière": 3.736}, {"distance_Å": 2.0, "r²SCAN": -2.279, "LDA": -2.714, "PBE0": -1.998, "ωB97M-V": -1.544, "Hartree–Fock": -1.011, "MP2": -1.74, "CCSD(T)": -1.55, "ZBL": 2.694, "Kr–C": 1.558, "Molière": 1.808}], "closest_approach": {"about": "The turning point of a head-on collision with that energy in the centre-of-mass frame, by interpolating each method's energies.", "values": [{"energy_eV": 1, "distance_Å": {"r²SCAN": 1.631, "LDA": 1.57, "PBE0": 1.653, "ωB97M-V": 1.691, "Hartree–Fock": 1.756, "MP2": 1.636, "CCSD(T)": 1.691, "ZBL": 2.391, "Kr–C": 2.132, "Molière": 2.165}, "formulas'_errors_in_%_of_r²SCAN's_distance": {"ZBL": 46.6, "Kr–C": 30.7, "Molière": 32.8}, "of_the_methods_but_Hartree–Fock": {"spread_in_%_of_r²SCAN's_distance": 7.4, "against_ZBL": "all stop the atoms closer together"}}, {"energy_eV": 3, "distance_Å": {"r²SCAN": 1.495, "LDA": 1.449, "PBE0": 1.516, "ωB97M-V": 1.538, "Hartree–Fock": 1.627, "MP2": 1.496, "CCSD(T)": 1.549, "ZBL": 1.96, "Kr–C": 1.808, "Molière": 1.86}, "formulas'_errors_in_%_of_r²SCAN's_distance": {"ZBL": 31.1, "Kr–C": 21.0, "Molière": 24.5}, "of_the_methods_but_Hartree–Fock": {"spread_in_%_of_r²SCAN's_distance": 6.7, "against_ZBL": "all stop the atoms closer together"}}, {"energy_eV": 10, "distance_Å": {"r²SCAN": 1.27, "LDA": 1.246, "PBE0": 1.278, "ωB97M-V": 1.283, "Hartree–Fock": 1.347, "MP2": 1.27, "CCSD(T)": 1.292, "ZBL": 1.544, "Kr–C": 1.465, "Molière": 1.534}, "formulas'_errors_in_%_of_r²SCAN's_distance": {"ZBL": 21.6, "Kr–C": 15.4, "Molière": 20.8}, "of_the_methods_but_Hartree–Fock": {"spread_in_%_of_r²SCAN's_distance": 3.7, "against_ZBL": "all stop the atoms closer together"}}, {"energy_eV": 30, "distance_Å": {"r²SCAN": 1.048, "LDA": 1.037, "PBE0": 1.051, "ωB97M-V": 1.052, "Hartree–Fock": 1.071, "MP2": 1.047, "CCSD(T)": 1.056, "ZBL": 1.214, "Kr–C": 1.168, "Molière": 1.247}, "formulas'_errors_in_%_of_r²SCAN's_distance": {"ZBL": 15.9, "Kr–C": 11.5, "Molière": 19.0}, "of_the_methods_but_Hartree–Fock": {"spread_in_%_of_r²SCAN's_distance": 1.8, "against_ZBL": "all stop the atoms closer together"}}, {"energy_eV": 100, "distance_Å": {"r²SCAN": 0.815, "LDA": 0.811, "PBE0": 0.816, "ωB97M-V": 0.817, "Hartree–Fock": 0.823, "MP2": 0.815, "CCSD(T)": 0.818, "ZBL": 0.9, "Kr–C": 0.872, "Molière": 0.947}, "formulas'_errors_in_%_of_r²SCAN's_distance": {"ZBL": 10.5, "Kr–C": 7.1, "Molière": 16.2}, "of_the_methods_but_Hartree–Fock": {"spread_in_%_of_r²SCAN's_distance": 0.9, "against_ZBL": "all stop the atoms closer together"}}, {"energy_eV": 300, "distance_Å": {"r²SCAN": 0.606, "LDA": 0.604, "PBE0": 0.606, "ωB97M-V": 0.606, "Hartree–Fock": 0.608, "MP2": 0.605, "CCSD(T)": 0.606, "ZBL": 0.656, "Kr–C": 0.639, "Molière": 0.694}, "formulas'_errors_in_%_of_r²SCAN's_distance": {"ZBL": 8.4, "Kr–C": 5.5, "Molière": 14.6}, "of_the_methods_but_Hartree–Fock": {"spread_in_%_of_r²SCAN's_distance": 0.4, "against_ZBL": "all stop the atoms closer together"}}, {"energy_eV": 1000, "distance_Å": {"r²SCAN": 0.41, "LDA": 0.4095, "PBE0": 0.41, "ωB97M-V": 0.4102, "Hartree–Fock": 0.4102, "MP2": 0.41, "CCSD(T)": 0.4101, "ZBL": 0.4387, "Kr–C": 0.4288, "Molière": 0.4514}, "formulas'_errors_in_%_of_r²SCAN's_distance": {"ZBL": 7.0, "Kr–C": 4.6, "Molière": 10.1}, "of_the_methods_but_Hartree–Fock": {"spread_in_%_of_r²SCAN's_distance": 0.2, "against_ZBL": "all stop the atoms closer together"}}, {"energy_eV": 3000, "distance_Å": {"r²SCAN": 0.2674, "LDA": 0.2673, "PBE0": 0.2674, "ωB97M-V": 0.2674, "Hartree–Fock": 0.2672, "MP2": 0.2672, "CCSD(T)": 0.2672, "ZBL": 0.2852, "Kr–C": 0.278, "Molière": 0.2797}, "formulas'_errors_in_%_of_r²SCAN's_distance": {"ZBL": 6.7, "Kr–C": 4.0, "Molière": 4.6}, "of_the_methods_but_Hartree–Fock": {"spread_in_%_of_r²SCAN's_distance": 0.1, "against_ZBL": "all stop the atoms closer together"}}]}, "momentum_transfer_cross_section": {"about": "The classical scattering integral of 1 − cos θ over the impact area, at that energy in the centre-of-mass frame, by our own quadrature. A calculated curve counts only where it's positive, so the pair's attraction is left out. The nuclear stopping is the energy that the moving atom loses to one at rest, integrated over the impact area, and so is that area times half its loss in a head-on collision. It's for the elements' mean masses, and leaves out electronic stopping.", "values": [{"energy_eV": 100, "area_Å²": {"r²SCAN": 2.46, "LDA": 2.43, "PBE0": 2.46, "ωB97M-V": 2.47, "Hartree–Fock": 2.52, "MP2": 2.46, "CCSD(T)": 2.48, "ZBL": 3.08, "Kr–C": 2.89, "Molière": 3.37}, "formulas'_errors_in_%_of_r²SCAN's_area": {"ZBL": 25.2, "Kr–C": 17.4, "Molière": 37.0}, "nuclear_stopping": {"B on Lu": {"energy_in_the_laboratory_eV": 106, "eV_Å²": {"r²SCAN": 28.6, "ZBL": 35.8}}, "Lu on B": {"energy_in_the_laboratory_eV": 1719, "eV_Å²": {"r²SCAN": 463.0, "ZBL": 580.0}}}}, {"energy_eV": 300, "area_Å²": {"r²SCAN": 1.44, "LDA": 1.43, "PBE0": 1.44, "ωB97M-V": 1.44, "Hartree–Fock": 1.45, "MP2": 1.44, "CCSD(T)": 1.44, "ZBL": 1.7, "Kr–C": 1.6, "Molière": 1.9}, "formulas'_errors_in_%_of_r²SCAN's_area": {"ZBL": 18.1, "Kr–C": 11.7, "Molière": 32.5}, "nuclear_stopping": {"B on Lu": {"energy_in_the_laboratory_eV": 319, "eV_Å²": {"r²SCAN": 50.2, "ZBL": 59.3}}, "Lu on B": {"energy_in_the_laboratory_eV": 5156, "eV_Å²": {"r²SCAN": 812.0, "ZBL": 960.0}}}}, {"energy_eV": 1000, "area_Å²": {"r²SCAN": 0.691, "LDA": 0.689, "PBE0": 0.691, "ωB97M-V": 0.691, "Hartree–Fock": 0.692, "MP2": 0.69, "CCSD(T)": 0.691, "ZBL": 0.798, "Kr–C": 0.76, "Molière": 0.873}, "formulas'_errors_in_%_of_r²SCAN's_area": {"ZBL": 15.5, "Kr–C": 10.1, "Molière": 26.5}, "nuclear_stopping": {"B on Lu": {"energy_in_the_laboratory_eV": 1062, "eV_Å²": {"r²SCAN": 80.4, "ZBL": 92.8}}, "Lu on B": {"energy_in_the_laboratory_eV": 17186, "eV_Å²": {"r²SCAN": 1300.0, "ZBL": 1500.0}}}}, {"energy_eV": 3000, "area_Å²": {"r²SCAN": 0.315, "LDA": 0.315, "PBE0": 0.315, "ωB97M-V": 0.315, "Hartree–Fock": 0.315, "MP2": 0.315, "CCSD(T)": 0.315, "ZBL": 0.358, "Kr–C": 0.342, "Molière": 0.363}, "formulas'_errors_in_%_of_r²SCAN's_area": {"ZBL": 13.7, "Kr–C": 8.5, "Molière": 15.2}, "nuclear_stopping": {"B on Lu": {"energy_in_the_laboratory_eV": 3185, "eV_Å²": {"r²SCAN": 110.0, "ZBL": 125.0}}, "Lu on B": {"energy_in_the_laboratory_eV": 51557, "eV_Å²": {"r²SCAN": 1780.0, "ZBL": 2020.0}}}}]}, "electronic_states": {"about": "In r²SCAN. The screening is the energy as a share of the bare nuclei's repulsion. The spin is the excess of electrons with one spin over those with the other, or 2S. Where S² is well over S(S + 1), the determinant mixes several spin states, and its spin needn't be the true ground state's. Other methods' spins are given where their lowest configuration's differs. A dipole is positive if the second atom's end is. The next configuration's energy is over the lowest's, and is given only where one that was run lies within 1 eV. It has to differ in its numbers of σ, π, δ or φ electrons, or of doubly filled orbitals.", "values": [{"distance_Å": 0.15, "screening": 0.309, "electrons": "27 σ, 31 π, 14 δ, 4 φ", "spin": 4, "S²": 6.0, "highest_filled_level_eV": -4.34, "dipole_D": -0.02, "next_configuration_eV": 0.49, "starts_tried": 16}, {"distance_Å": 0.2, "screening": 0.227, "electrons": "27 σ, 31 π, 14 δ, 4 φ", "spin": 4, "S²": 6.0, "highest_filled_level_eV": -4.32, "dipole_D": -0.01, "spin_in_other_methods": {"LDA": 2, "PBE0": 2, "ωB97M-V": 2, "MP2": 2, "CCSD(T)": 2}, "next_configuration_eV": 0.01, "starts_tried": 21}, {"distance_Å": 0.25, "screening": 0.172, "electrons": "27 σ, 32 π, 13 δ, 4 φ", "spin": 2, "S²": 2.0, "highest_filled_level_eV": -4.5, "dipole_D": -0.23, "spin_in_other_methods": {"Hartree–Fock": 4}, "next_configuration_eV": 0.46, "starts_tried": 18}, {"distance_Å": 0.3, "screening": 0.134, "electrons": "27 σ, 32 π, 13 δ, 4 φ", "spin": 2, "S²": 2.0, "highest_filled_level_eV": -4.08, "dipole_D": -0.15, "spin_in_other_methods": {"LDA": 0, "PBE0": 0, "ωB97M-V": 0}, "next_configuration_eV": 0.12, "starts_tried": 18}, {"distance_Å": 0.35, "screening": 0.106, "electrons": "28 σ, 32 π, 12 δ, 4 φ", "spin": 0, "S²": 0.0, "highest_filled_level_eV": -5.15, "dipole_D": 0.38, "next_configuration_eV": 0.65, "starts_tried": 14}, {"distance_Å": 0.4, "screening": 0.0839, "electrons": "28 σ, 32 π, 12 δ, 4 φ", "spin": 0, "S²": 0.0, "highest_filled_level_eV": -5.33, "dipole_D": 0.48, "starts_tried": 13}, {"distance_Å": 0.45, "screening": 0.067, "electrons": "28 σ, 32 π, 12 δ, 4 φ", "spin": 0, "S²": 0.0, "highest_filled_level_eV": -5.29, "dipole_D": 0.56, "starts_tried": 13}, {"distance_Å": 0.5, "screening": 0.054, "electrons": "28 σ, 32 π, 12 δ, 4 φ", "spin": 0, "S²": 0.0, "highest_filled_level_eV": -4.91, "dipole_D": 0.71, "starts_tried": 9}, {"distance_Å": 0.6, "screening": 0.0363, "electrons": "28 σ, 32 π, 12 δ, 4 φ", "spin": 0, "S²": 0.0, "highest_filled_level_eV": -4.41, "dipole_D": 1.33, "starts_tried": 11}, {"distance_Å": 0.7, "screening": 0.0249, "electrons": "28 σ, 32 π, 12 δ, 4 φ", "spin": 0, "S²": 0.0, "highest_filled_level_eV": -4.2, "dipole_D": 2.19, "starts_tried": 11}, {"distance_Å": 0.8, "screening": 0.0169, "electrons": "28 σ, 32 π, 12 δ, 4 φ", "spin": 0, "S²": 0.0, "highest_filled_level_eV": -4.19, "dipole_D": 3.02, "starts_tried": 11}, {"distance_Å": 0.9, "screening": 0.0113, "electrons": "28 σ, 32 π, 12 δ, 4 φ", "spin": 0, "S²": 0.0, "highest_filled_level_eV": -4.29, "dipole_D": 3.76, "starts_tried": 7}, {"distance_Å": 1.0, "screening": 0.0075, "electrons": "28 σ, 32 π, 12 δ, 4 φ", "spin": 0, "S²": 0.0, "highest_filled_level_eV": -4.42, "dipole_D": 4.4, "starts_tried": 8}, {"distance_Å": 1.1, "screening": 0.00497, "electrons": "28 σ, 32 π, 12 δ, 4 φ", "spin": 0, "S²": 0.0, "highest_filled_level_eV": -4.52, "dipole_D": 4.9, "starts_tried": 8}, {"distance_Å": 1.2, "screening": 0.0033, "electrons": "28 σ, 32 π, 12 δ, 4 φ", "spin": 0, "S²": 0.0, "highest_filled_level_eV": -4.5, "dipole_D": 5.24, "starts_tried": 8}, {"distance_Å": 1.3, "screening": 0.00219, "electrons": "28 σ, 32 π, 12 δ, 4 φ", "spin": 0, "S²": 0.0, "highest_filled_level_eV": -4.29, "dipole_D": 5.47, "starts_tried": 11}, {"distance_Å": 1.4, "screening": 0.00141, "electrons": "28 σ, 32 π, 12 δ, 4 φ", "spin": 0, "S²": 0.0, "highest_filled_level_eV": -3.96, "dipole_D": 5.71, "next_configuration_eV": 0.96, "starts_tried": 15}, {"distance_Å": 1.5, "screening": 0.000851, "electrons": "28 σ, 32 π, 12 δ, 4 φ", "spin": 0, "S²": 0.0, "highest_filled_level_eV": -3.61, "dipole_D": 6.01, "spin_in_other_methods": {"Hartree–Fock": 2}, "next_configuration_eV": 0.5, "starts_tried": 15}, {"distance_Å": 1.6, "screening": 0.000449, "electrons": "28 σ, 32 π, 12 δ, 4 φ", "spin": 0, "S²": 0.0, "highest_filled_level_eV": -3.31, "dipole_D": 6.37, "spin_in_other_methods": {"Hartree–Fock": 4}, "next_configuration_eV": 0.02, "starts_tried": 18}, {"distance_Å": 1.8, "screening": -0.000345, "electrons": "30 σ, 30 π, 12 δ, 4 φ", "spin": 4, "S²": 6.01, "highest_filled_level_eV": -3.89, "dipole_D": 3.74, "next_configuration_eV": 0.18, "starts_tried": 23}, {"distance_Å": 2.0, "screening": -0.000892, "electrons": "30 σ, 30 π, 12 δ, 4 φ", "spin": 2, "S²": 2.77, "highest_filled_level_eV": -4.3, "dipole_D": 3.04, "spin_in_other_methods": {"Hartree–Fock": 4, "MP2": 4}, "next_configuration_eV": 0.66, "starts_tried": 26}]}, "convergence_with_the_basis": [{"distance_Å": 0.25, "r²SCAN_eV": {"double_zeta": 3521.3, "triple_zeta": 3507.5, "quadruple_zeta": 3503.4}, "triple_over_quadruple_in_%": 0.1}, {"distance_Å": 0.6, "r²SCAN_eV": {"double_zeta": 312.7, "triple_zeta": 309.3, "quadruple_zeta": 308.8}, "triple_over_quadruple_in_%": 0.1}, {"distance_Å": 1.1, "r²SCAN_eV": {"double_zeta": 23.37, "triple_zeta": 23.08, "quadruple_zeta": 22.95}, "triple_over_quadruple_in_%": 0.5}, {"distance_Å": 1.5, "r²SCAN_eV": {"double_zeta": 2.98, "triple_zeta": 2.901, "quadruple_zeta": 2.884}, "triple_over_quadruple_in_%": 0.6}], "against_VASP": {"about": "How close VASP's PAW files can come. These are other runs than those above: r²SCAN without spin and with Fermi smearing of 0.3 eV, for the pair and its atoms, so that both codes treat spin and occupations alike. The values are free energies. VASP had its PBE-made files, a cubic box of 11 Å and the stated cutoff. Its error is against PySCF with all electrons, and includes those of its frozen cores, its overlapping spheres, its cutoff and its box, and that of PySCF's basis. The box's reached 3.5% in tests with Cs, at 3 eV. VASP's error is given as a percentage only where the all-electron repulsion is over 3 eV. A null is a run that didn't converge or finish, as VASP's may not where its spheres overlap far.", "values": [{"distance_Å": 0.7, "all_electrons_eV": 182.0, "VASP_eV": {"B and Lu_3 at 400 eV": 134.8, "B and Lu at 400 eV": 227.3, "B_h_GW and Lu at 900 eV": 149.9}, "error_in_%": {"B and Lu_3 at 400 eV": -25.9, "B and Lu at 400 eV": 24.9, "B_h_GW and Lu at 900 eV": -17.6}}, {"distance_Å": 0.8, "all_electrons_eV": 108.3, "VASP_eV": {"B and Lu_3 at 400 eV": 87.42, "B and Lu at 400 eV": 131.7, "B_h_GW and Lu at 900 eV": 82.82}, "error_in_%": {"B and Lu_3 at 400 eV": -19.3, "B and Lu at 400 eV": 21.6, "B_h_GW and Lu at 900 eV": -23.5}}, {"distance_Å": 0.9, "all_electrons_eV": 64.49, "VASP_eV": {"B and Lu_3 at 400 eV": 56.22, "B and Lu at 400 eV": 76.51, "B_h_GW and Lu at 900 eV": 49.36}, "error_in_%": {"B and Lu_3 at 400 eV": -12.8, "B and Lu at 400 eV": 18.6, "B_h_GW and Lu at 900 eV": -23.5}}, {"distance_Å": 1.0, "all_electrons_eV": 38.55, "VASP_eV": {"B and Lu_3 at 400 eV": 35.88, "B and Lu at 400 eV": 43.96, "B_h_GW and Lu at 900 eV": 32.68}, "error_in_%": {"B and Lu_3 at 400 eV": -6.9, "B and Lu at 400 eV": 14.0, "B_h_GW and Lu at 900 eV": -15.2}}, {"distance_Å": 1.1, "all_electrons_eV": 23.3, "VASP_eV": {"B and Lu_3 at 400 eV": 22.86, "B and Lu at 400 eV": 25.17, "B_h_GW and Lu at 900 eV": 21.75}, "error_in_%": {"B and Lu_3 at 400 eV": -1.9, "B and Lu at 400 eV": 8.0, "B_h_GW and Lu at 900 eV": -6.7}}, {"distance_Å": 1.2, "all_electrons_eV": 14.27, "VASP_eV": {"B and Lu_3 at 400 eV": 14.58, "B and Lu at 400 eV": 14.73, "B_h_GW and Lu at 900 eV": 14.12}, "error_in_%": {"B and Lu_3 at 400 eV": 2.1, "B and Lu at 400 eV": 3.2, "B_h_GW and Lu at 900 eV": -1.1}}, {"distance_Å": 1.3, "all_electrons_eV": 8.785, "VASP_eV": {"B and Lu_3 at 400 eV": 9.262, "B and Lu at 400 eV": 8.929, "B_h_GW and Lu at 900 eV": 8.991}, "error_in_%": {"B and Lu_3 at 400 eV": 5.4, "B and Lu at 400 eV": 1.6, "B_h_GW and Lu at 900 eV": 2.3}}, {"distance_Å": 1.4, "all_electrons_eV": 5.276, "VASP_eV": {"B and Lu_3 at 400 eV": 5.729, "B and Lu at 400 eV": 5.457, "B_h_GW and Lu at 900 eV": 5.522}, "error_in_%": {"B and Lu_3 at 400 eV": 8.6, "B and Lu at 400 eV": 3.4, "B_h_GW and Lu at 900 eV": 4.7}}, {"distance_Å": 1.5, "all_electrons_eV": 2.917, "VASP_eV": {"B and Lu_3 at 400 eV": 3.285, "B and Lu at 400 eV": 3.135, "B_h_GW and Lu at 900 eV": 3.111}}, {"distance_Å": 1.6, "all_electrons_eV": 1.272, "VASP_eV": {"B and Lu_3 at 400 eV": 1.542, "B and Lu at 400 eV": 1.45, "B_h_GW and Lu at 900 eV": 1.407}}, {"distance_Å": 1.8, "all_electrons_eV": -0.722, "VASP_eV": {"B and Lu_3 at 400 eV": -0.613, "B and Lu at 400 eV": -0.641, "B_h_GW and Lu at 900 eV": -0.65}}, {"distance_Å": 2.0, "all_electrons_eV": -1.702, "VASP_eV": {"B and Lu_3 at 400 eV": -1.673, "B and Lu at 400 eV": -1.651, "B_h_GW and Lu at 900 eV": -1.652}}]}, "notes_on_the_results": {"doubts": ["At 2 Å a coupled-cluster amplitude is over 0.25, so one determinant describes the pair poorly, and MP2 and CCSD(T) are less sure there."]}, "run_times": ["a free atom's levels in PySCF, in r²SCAN and then Hartree–Fock, to choose its frozen core, 2 runs (1 atoms): 2 to 18 s each on 16 vCPUs (AMD EPYC).", "all-electron runs of a free atom in PySCF: a search of its configurations in r²SCAN, and then LDA, PBE0, ωB97M-V, Hartree–Fock, MP2 and CCSD(T), 2 runs (1 atoms): 5 to 193 s each on 16 vCPUs (AMD EPYC).", "all-electron runs of the pair at each distance in PySCF: a search of its configurations in r²SCAN, and then LDA, PBE0, ωB97M-V, Hartree–Fock, MP2 and CCSD(T) (2 atoms): 3,395 s on 32 vCPUs (AMD EPYC).", "a search of the pair's configurations, in all-electron Hartree–Fock in PySCF (2 atoms): 1,956 s on 16 vCPUs (AMD EPYC).", "all-electron runs of a free atom in PySCF, from each high-spin filling of its s and d orbitals: r²SCAN, LDA, PBE0, ωB97M-V, Hartree–Fock, MP2 and CCSD(T) (1 atoms): 280 s on 16 vCPUs (AMD EPYC).", "all-electron r²SCAN single points without spin in PySCF, of the pair and its atoms (2 atoms): 145 s on 16 vCPUs (AMD EPYC)."]}